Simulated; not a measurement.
{"formula": "Sr2Cd(BO3)2", "space_group": "C2/m", "property": "spin–orbit splittings at the band edges", "method": {"name": "r²SCAN with spin–orbit coupling", "program": "dft", "known_error": "In our tests on 11 semiconductors with no atom heavier than tellurium, r²SCAN's split-off energies were typically 5% under the measured ones (in Carrier and Wei, arXiv:cond-mat/0403409), while its gaps are usually too narrow, and its spin splittings have had only one test against measurement (Sakano et al., arXiv:1205.3005)."}, "notes": ["The bands, and so the gap, were made self-consistent with spin–orbit coupling, with no atom moved.", "The crystal has an inversion, which with time reversal keeps every level twofold, so no band's spins are split.", "Coordinates of k are in the reciprocal axes of the conventional cell.", "The remaining notes are on the crystal's structure and ground state.", "The gap in r²SCAN is typically 20 to 30% too narrow, by our tests."], "structure": {"cell": {"a": 9.296, "b": 5.224, "c": 6.36, "beta": 118.34}, "sites": [["Sr", "4i", 0.2047, 0, 0.6886], ["Cd", "2a", 0, 0, 0], ["B", "4i", 0.4532, 0, 0.2495], ["O", "4i", 0.2867, 0, 0.151], ["O", "8j", 0.0412, 0.273, 0.2978]], "relaxed_in": "r²SCAN", "starting_structure": "a calculated one, made by putting other elements into a structure from the Materials Project or the Crystallography Open Database and relaxing it with the learned potential PET-OMat"}, "values": {"r²SCAN_gap_without_the_coupling_eV": 3.9, "r²SCAN_gap_with_the_coupling_eV": 3.89, "valence_top_at": "zone-boundary point k = (1, 0, 0)", "conduction_bottom_at": "Γ", "valence_spin_splitting_meV": 0, "valence_spin_splitting_coefficient_α_eV_Å": 0, "conduction_spin_splitting_meV": 0, "conduction_spin_splitting_coefficient_α_eV_Å": 0}, "ground_state": {"method": "r²SCAN", "program": "dft", "energy_above_hull_meV_per_atom": 0, "magnetic_order": "none"}, "notes_on_the_results": {"notes": ["Without the coupling, neither edge is a threefold level that lies clear of the other bands, so no split-off energy is given."]}, "run_times": {"this_property": ["r²SCAN+SOC single point with band energies (11 atoms, 72 k-points, with a search for the band edges over many further k-points): 11 s on 16 vCPUs (Intel Xeon)."]}}